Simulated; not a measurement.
{"property": "adsorption energy", "adsorbate": "HfI4", "adsorbate_name": "hafnium tetraiodide", "adsorbate_formula": "HfI4", "surface": "bare monoclinic WO₃(001)", "series": ["Adsorption of compounds of Hf on bare monoclinic WO₃(001), changing the ligands", "Adsorption of HfI4 on bare oxides, changing the oxide"], "definition": "The energy of the slab with one adsorbate, less those of the relaxed clean slab and the free adsorbate, so that a negative one means binding. It has no zero-point, thermal or spin–orbit term.", "method": "Plane-wave PAW DFT, with a dipole correction and Gaussian smearing of 0.01 eV, extrapolated to none. r²SCAN+rVV10 relaxed the slabs at a cutoff of 570 eV with a shifted 2×2 mesh. rev-vdW-DF2, RPBE-D3, HSE06-D3 and ωB97M-V are self-consistent single points on those structures, at 510 eV (570 for ωB97M-V). D3 is the dftd3 library's, with zero damping for RPBE and Becke–Johnson damping for HSE06. The free adsorbate is in a box, at Γ. The DFT code's cutoffs are the middle of a smooth edge, and its single points have its search for lower electronic states. The slab's runs have no spin, and that with the adsorbate was tested for a magnetic state.", "slab": "The slab was cut from the bulk crystal, with 4 layers of octahedra, of which the lowest 2 are held. Half of the outer W keep their upright O. Its back is bare and relaxed. Its cell has 96 O and 32 W, and one adsorbate on one side, which is 0.92 per nm².", "search": "The learned potential PET-MAD with D3 and another learned potential proposed poses from 208 starts and 48 further moves. DFT took a few steps in 10 trials, and went on to relax 4. The search was for the whole molecule, and didn't look for its reactions, whose products may lie much lower. Starts were put in contact, so a barrier may lie between the gas and a structure here.", "known_errors": "Against 25 measured energies of small molecules on bare MgO, TiO₂ and ZnO, r²SCAN+rVV10 passed our check. It missed them by 0.12 eV on average (20% of their mean), always binding too strongly, and changes between like cases by 0.08 eV (23%). The other methods' errors in the energies were 9% in rev-vdW-DF2, 17% in RPBE-D3, 24% in HSE06-D3 and 19% in ωB97M-V. None of those adsorbates had Hf or I, so this case counts as unchecked. In 76 adsorptions of molecules on silicon and, less often, its oxide and nitride, mostly weak ones, the mean differences from our values corrected to CCSD(T) were 8% (0.05 eV) for r²SCAN+rVV10, 10% for rev-vdW-DF2, 12% for ωB97M-V, 15% for RPBE-D3 and 17% for HSE06-D3. In 70 random cases, two searches that were at least as thorough as this one differed by over 0.05 eV in five (by up to 1.2 eV, or about 50%), and in a sixth only one of them found a minimum with the molecule whole. So a lower structure is missed in a few per cent or more. In 25 cases, 1.3 to 2 times the area moved the energy by 0.02 eV on average (1%), and 0.19 at most. In 27 cases on nine crystalline faces, a slab half as thick again moved it by 0.01 eV on average (1%) and 0.08 at most, but on rutile TiO₂(110) the thickness moved it by up to 0.3 eV (12%).", "notes": ["The crystal's relaxed lattice is up to 2.5% from the measured one (Acta Cryst. B 25, 1420), and the slab's W planes lie 3 to 4% further apart than in that relaxed crystal."], "adsorption_energy_eV": {"r²SCAN+rVV10": -1.82, "rev-vdW-DF2": -1.5, "RPBE-D3": -1.24, "HSE06-D3": -2.04, "ωB97M-V": -1.8}, "agreement": "The 5 functionals agree on the sign. They span 0.80 eV, or 44% of r²SCAN+rVV10's value.", "log10_of_the_desorption_rate_per_s": {"about": "Only an estimate, which takes the binding energy for the barrier. Its prefactor of 1e16 per second is assumed, and could be off by two or three powers of ten. Each 0.1 eV of error in the energy is about another, and r²SCAN+rVV10 mostly binds too strongly, so the true rate is probably higher, and may lie outside the range. A reaction may come first.", "150 °C": {"r²SCAN+rVV10": -6, "range_over_the_functionals": [-8, 1]}, "300 °C": {"r²SCAN+rVV10": 0, "range_over_the_functionals": [-2, 5]}}, "in_r²SCAN+rVV10": {"geometry": {"about": "A bond here is a distance within 0.4 Å of the sum of two covalent radii, or 0.3 Å with H.", "binding": "Its Hf is bonded to 1 O of the surface; 2 of its I are each bonded to 1 W of the surface.", "bonds_to_the_surface": {"adsorbate Hf (which had bonds to 4 I) to surface O (which had bonds to 1 W)": {"ang": [2.09], "bond_index_ICOBI": [0.53]}, "adsorbate I (which had bonds to 1 Hf) to surface W (which had bonds to 5 O)": {"ang": [3.21, 3.23], "bond_index_ICOBI": [0.23, 0.22]}}, "height_of_its_lowest_I_over_the_outermost_O_ang": 0.87, "its_most_changed_bonds_free_and_adsorbed_ang": {"Hf–I": [[2.661, 2.79], [2.661, 2.786], [2.661, 2.707], [2.661, 2.679]]}, "largest_move_in_the_slab_but_for_H_ang": {"O": 0.23}, "shortest_distance_to_its_periodic_images_ang": 5.46}, "parts_of_the_energy_eV": {"straining_the_slab": 0.57, "straining_the_adsorbate": 0.59, "between_its_periodic_images_without_the_slab": -0.02, "joining_the_two_in_those_shapes": -2.96}, "rVV10's_term_within_the_whole_eV": -0.7, "bader_charges_e": {"net_on_the_adsorbate's_atoms": 0.24, "at_its_closest_bonds_before_and_after": {"adsorbate Hf (which had bonds to 4 I)": [2.0, 2.17], "surface O (which had bonds to 1 W)": [-0.8, -1.06], "adsorbate I (which had bonds to 1 Hf)": [-0.5, -0.46], "surface W (which had bonds to 5 O)": [3.13, 3.1]}}, "dipole_of_the_free_adsorbate_debye": 0.01, "shift_of_the_vacuum_level_on_adsorption_eV": 0.22, "vibrations": {"about": "Harmonic and unscaled. The slab is fixed but for atoms bonded to the adsorbate (unless 6.5 or more times as heavy as their partner), so some modes are partly the slab's. The zero-point change is with all of it fixed. The adsorbed list has only modes with over 12% of their kinetic energy on the adsorbate, so it may lack the Hf–O stretching against the surface, in which mostly the slab's lighter atom moves. Modes against the surface are rough, and those under 100 cm⁻¹ aren't listed.", "free_per_cm": [218, 217, 217, 166], "adsorbed_per_cm": [203, 196, 173, 143], "change_of_zero_point_energy_on_adsorption_eV": 0.01}, "other_relaxed_structures": [{"binding": "Its Hf is bonded to 2 O of the surface; 3 of its I are each bonded to 1 W of the surface.", "closest_bonds": ["adsorbate Hf (which had bonds to 4 I) to surface O (which had bonds to 1 W), 2.04 Å", "adsorbate Hf (which had bonds to 4 I) to surface O (which had bonds to 2 W), 2.30 Å"], "energy_from_the_same_zero_eV": -1.66}, {"binding": "Its Hf is bonded to 3 O of the surface; 1 of its I is bonded to 1 W of the surface. It has rearranged. Within the adsorbate 1 Hf–I bond opened and 1 I–I bond formed.", "energy_from_the_same_zero_eV": -1.28}], "structure": {"about": "In Å, from the slab's nearest atom, with z along the outward normal.", "cell_ang": [[10.416, 0.0, 0.0], [-0.042, 10.416, 0.0], [0.0, 0.0, 37.0]], "adsorbate": ["Hf 0.03 -0.97 1.85", "I 0.07 -2.58 4.03", "I -2.42 -1.95 0.98", "I 0.01 1.44 3.02", "I 2.53 -1.85 0.97"], "nearest_atoms_of_the_slab": ["O 0.00 0.00 0.00", "W 2.64 -2.21 -2.22", "W -2.70 -2.03 -2.23", "O -4.09 -3.22 -1.59", "O 1.08 -3.19 -1.73", "O -3.80 -0.61 -1.76", "O 3.69 -3.61 -1.70", "O 4.94 0.45 0.16", "O 4.02 -0.97 -2.03", "O -1.56 -3.56 -2.02", "O 1.44 -0.64 -2.16", "O -0.27 -4.64 0.14", "O -1.21 -0.95 -2.21", "W 0.05 0.47 -1.70"]}}, "orbital_levels_from_the_vacuum_eV": {"about": "A thin slab's edges differ from a thick crystal's, and may be those of either face. An empty level within 1.2 eV of the vacuum is left out.", "r²SCAN+rVV10": {"clean_slab_over_the_whole_zone": {"highest_filled": -8.24, "lowest_empty": -6.9}, "free_adsorbate": {"highest_filled": -7.1, "lowest_empty": -3.16}, "clean_slab_on_the_mesh": {"highest_filled": -8.37, "lowest_empty": -6.31}, "with_the_adsorbate_on_the_mesh": {"highest_filled": -7.03, "lowest_empty": -6.53, "shares_of_those_on_the_adsorbate": [0.97, 0.0]}}, "HSE06": {"clean_slab_over_the_whole_zone": {"highest_filled": -8.99, "lowest_empty": -6.78}, "free_adsorbate": {"highest_filled": -7.51, "lowest_empty": -2.93}, "clean_slab_on_the_mesh": {"highest_filled": -9.12, "lowest_empty": -6.17}, "with_the_adsorbate_on_the_mesh": {"highest_filled": -7.43, "lowest_empty": -6.43, "shares_of_those_on_the_adsorbate": [0.98, 0.0]}}}, "runs_below": "They are those on the slab with its adsorbate, and any that ran out of memory. The references' had like inputs, and are left out with their warnings. The first steps were stopped after six on purpose, which the DFT code can call a failure.", "run_times": ["relaxations with a learned potential, and not DFT (133 atoms): 36 s on one shared H100.", "search for poses with the learned potential PET-MAD-S 1.6.0 and D3 (133 atoms): 1,578 s on 16 vCPUs (AMD EPYC).", "r²SCAN+rVV10 first steps from several poses in the DFT code, 3 runs (133 atoms): 581 to 3,217 s each on 8 vCPUs (AMD EPYC, Intel Xeon).", "r²SCAN+rVV10 relaxation, 4 runs (133 atoms): 294 to 1,038 s each on 8 vCPUs (AMD EPYC, Intel Xeon).", "r²SCAN+rVV10 forces at displaced structures, for vibrations, in the DFT code (133 atoms): 4,442 s on 8 vCPUs (AMD EPYC).", "r²SCAN+rVV10 single point, 4 runs (133 atoms): 654 to 2,495 s each on 16 vCPUs (AMD EPYC, Intel Xeon).", "rev-vdW-DF2 and RPBE single points (133 atoms): 188 s on 8 vCPUs (Intel Xeon).", "HSE06 single point (133 atoms): 1,177 s on 16 vCPUs (AMD EPYC).", "run in the DFT code that needed more memory: 2,366 s on 16 vCPUs (Intel Xeon).", "ωB97M-V single point (133 atoms): 5,096 s on 32 vCPUs (Intel Xeon)."]}